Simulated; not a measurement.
{"formula": "Li2RhGe2", "space_group": "R-3m", "property": "optical response and colour of a metal", "method": {"name": "r²SCAN", "program": "dft", "known_error": "In our tests on 21 metals, its reflectance near 633 nm missed the measured one by 4 percentage points in the median, but by 19 to 28 in copper, TiN and AuAl₂, and in an earlier test by 38 in VN."}, "notes": ["The spectrum is that of independent particles, without local fields or spin–orbit coupling. The free electrons' damping isn't calculated, but taken as 0.1 eV. The transitions between bands are smeared by 0.1 eV, and their lifetimes, which would smooth peaks and dips, are left out.", "A reflectance is a flat surface's at normal incidence, and the colour is that of its mirror reflection in daylight. They and ε are means over polarisations. The film is free-standing and has that mean ε, and the sunlight is AM1.5G. The sphere is far smaller than the wavelength, and a value for a range is a mean over photon energy.", "The lowest plasmon is taken as the first energy at which ε₁ rises through zero with an ε₂ under 2, or under 5 if that zero is sharp. The strongest peak of energy loss can lie far higher. Over 8 eV ε₁ often grazes zero, so the plasmon can be many eV wide, and another zero could have counted. Its energy hasn't been tested against measurement."], "structure": {"cell": {"a": 4.161, "c": 13.652}, "sites": [["Li", "6c", 0, 0, 0.1996], ["Rh", "3a", 0, 0, 0], ["Ge", "6c", 0, 0, 0.4011]], "relaxed_in": "r²SCAN", "starting_structure": "a guess, made by putting other elements into another crystal's structure, and relaxing or resizing it with learned potentials"}, "values": {"unscreened_plasma_energy_of_free_electrons_eV": 5.84, "least_unscreened_plasma_energy_over_polarisations_eV": 5.4, "polarisation_of_plasmon_and_onset": "across c", "lowest_plasmon_eV": 18.49, "interband_onset_eV": null, "reflectance_percent": {"450 nm": 49, "550 nm": 50, "633 nm": 57, "650 nm": 57}, "permittivity_at_633_nm": {"ε1": -4.3, "ε2": 19}, "interband_ε2": {"0.5 eV": 14, "0.75 eV": 10, "1 eV": 9.9, "1.25 eV": 11, "1.5 eV": 16, "2 eV": 18, "3 eV": 10, "5 eV": 10}, "plasmonic_quality_−ε1/ε2_at_633_nm": 0.22, "colour_CIELAB": {"L*": 77, "a*": 5, "b*": 4, "C*": 6}, "sunlight_absorbed_by_an_opaque_piece_percent": 43, "daylight_through_a_10_nm_film_percent": 30, "width_of_hyperbolic_range_eV": 0.0, "absorption_of_a_small_sphere_in_water_um2_per_um3": {"400 to 700 nm": 18, "700 to 1350 nm": 7.6}, "mean_interband_ε2_from_800_to_2500_nm": 12}, "ground_state": {"method": "r²SCAN", "program": "dft", "energy_above_hull_meV_per_atom": 0, "magnetic_order": "none"}, "notes_on_the_results": {"notes": ["The free electrons' plasma energy is 5.84 eV (6.0 across c and 5.4 along c). The plasmon is given for light polarised across c, where the crystal conducts best. That polarisation's ε₁ first rises through zero at 1.29 eV, but with an ε₂ of 15 that is too damped to count as a plasmon. The lowest zero that is sharp, or has little loss, is the plasmon at 18.49 eV.", "Up to 8 eV, the mean ε₂ of the transitions between bands has a local peak of 26 at 1.7 eV. For light polarised across c, the ε₂ of the transitions between bands is already over 1 at 0.3 eV, the lowest energy that is looked at, so no onset is given. A clear window, in which it stays under 1 just above the plasmon, is looked for only where the plasmon lies under 5 eV.", "At 633 nm, by axis, ε is −7.8 + 22i across c and 2.6 + 14i along c. Depending on the polarisation, it reflects 63% across c and 45% along c, a contrast of 17 points by the unrounded values.", "Between 0.5 and 5 eV, a small sphere of it in water absorbs with its most prominent peak at 1.22 eV, where its cross-section for each volume is 11 μm² per μm³ and ε is −2.7 + 7.7i for the polarisation that absorbs most. By 5 eV that cross-section has risen further, to 43. The sphere's plasmon needs ε₁ near −3.5 and a small ε₂.", "From 1.73 eV to 3.71 eV, ε₁ is negative for one polarisation and positive for another, and that is the widest of several such stretches. But to count as hyperbolic it has to be larger in size than ε₂ in both, and no such range is 0.05 eV wide. Within that stretch it comes nearest at 2.26 eV, where ε is −4.6 + 14i across c and 3.7 + 11i along c."]}, "run_times": {"this_property": ["r²SCAN single point with independent-particle optics (5 atoms, 1,024 k-points, 53 bands, k·p interpolation between the k-points): 36 s on 4 vCPUs (Intel Xeon)."]}}